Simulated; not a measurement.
{"formula": "KSrHgI5", "space_group": "C2/c", "property": "Bader charges", "method": {"name": "r²SCAN+rVV10, with Bader's analysis of the density", "program": "our DFT code", "known_error": "In our tests on over 100 crystals, our DFT code's and VASP's mean charges of an element differed by 0.01 e in the median, and by about 0.3 e at most, in perchlorates, where our DFT code's match a calculation with all the electrons."}, "notes": ["Sites are numbered by element in the order of the structure's list, and are given only where an element's atoms differ by 0.05 e or more.", "A Bader charge is not an oxidation state: in a salt it's usually smaller, and in an alloy it also counts how the atoms share the space.", "Our own script averages the atoms' charges, and gives any maximum of the density on a bond between two like atoms of a non-metal or metalloid to those atoms.", "The values leave out spin–orbit coupling.", "The remaining notes are on the crystal's structure and ground state.", "The gap of a halide in r²SCAN+rVV10 is typically 25 to 35% too narrow, by our tests.", "With spin–orbit coupling a gap in r²SCAN+rVV10 is usually too narrow, so it needn't be nearer the real one than the gap without."], "structure": {"cell": {"a": 10.375, "b": 13.513, "c": 11.316, "beta": 113.34}, "sites": [["K", "4e", 0, 0.3598, 0.25], ["Sr", "4a", 0, 0, 0], ["Hg", "4e", 0, 0.6803, 0.25], ["I", "4e", 0, 0.1033, 0.25], ["I", "8f", 0.1422, 0.2129, 0.6264], ["I", "8f", 0.1753, 0.439, 0.9594]], "relaxed_in": "r²SCAN+rVV10", "starting_structure": "a calculated one from the Alexandria database"}, "values": {"mean_charges_e": {"K": 0.86, "Sr": 1.54, "Hg": 0.47, "I": -0.57}, "charges_of_unlike_sites_e": {"I1": -0.77, "I2": -0.52, "I3": -0.54}, "mean_basin_volumes_Å3": {"K": 25.0, "Sr": 20.6, "Hg": 28.4, "I": 56.2}}, "ground_state": {"method": "r²SCAN+rVV10", "program": "our DFT code", "energy_above_hull_meV_per_atom": 52, "magnetic_order": "none"}, "notes_on_the_results": {"notes": ["The basins leave out 3% of the cell, where the density is under 0.001 electrons per bohr³."]}, "run_times": {"this_property": ["Our DFT code, r²SCAN+rVV10 single point with Bader charges (16 atoms, 63 k-points): 16 s on 16 vCPUs (AMD EPYC)."]}}